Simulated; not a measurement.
{"material": "A free film of tetragonal (P4₂/nmc) ZrO2 with (110) faces, 6 layers of cations thick, at its crystal's own lattice, with 2 × (O added as a peroxide) on each face of the cell", "series": ["A free film of tetragonal (P4₂/nmc) ZrO2 with (110) faces, 6 layers of cations thick, at its crystal's own lattice, with both faces ended alike. What changes is the ending.", "A free film of a compound in the phase tetragonal (P4₂/nmc) with (110) faces, 6 layers of cations thick, at its crystal's own lattice, with 2 × (O added as a peroxide) on each face of the cell. What changes is the compound.", "A free film of ZrO2 with faces that come from the fluorite cube's {100}, 6 layers of cations thick, at its crystal's own lattice, with 2 × (O added as a peroxide) on each face of the cell. What changes is the phase and its face.", "A free film of tetragonal (P4₂/nmc) ZrO2 with (110) faces, 6 layers of cations thick, at its crystal's own lattice, with n × (O added as a peroxide) on each face of the cell. What changes is the number n."], "method": "Plane-wave PAW DFT in VASP 6.6.1, with static nuclei and a 600 eV cutoff, on a neutral periodic film of Zr12O28 with 14 Å of vacuum and a dipole correction. It was cut from the crystal's r²SCAN+rVV10 structure (indexed on a cell of 3.595, 3.595 and 5.204 Å at 90.0°, 90.0° and 90.0°), with a face of 5.084 × 5.204 Å at 90.0°. Energies are on a 2×2 k-mesh that is shifted off Γ. Levels are on a 2×2 one with Γ, which can miss a band's edge, and so are HSE06's energies, as differences from r²SCAN+rVV10's. One-shot HSE06 is HSE06's energy and levels on r²SCAN+rVV10's orbitals, without self-consistency. There is no vibrational energy, substrate or electrode. The learned potential PET-MAD, with an electrostatic term of ours, relaxed 464 arrangements of a face on 1 cut of the crystal, with the inside held, and then 17 whole films. It also relaxed 5 starts made from the forms that like films take at another thickness or strain, in a smaller cell or in a like compound. With steps from PET-MAD, r²SCAN+rVV10 relaxed 2 structures, and this is the lowest that keeps the phase. The others ended -0.20 eV from it. No larger cell was searched, and no other phase unless this film or a like one fell into it. Every atom was free, with no symmetry. The other functionals' values are single points on that structure and on its crystal's. By our own marks, a film keeps its phase if at most a twentieth of its middle layers' bonds break, as few are new, and as vectors they lie within 0.3 Å of the crystal's on average, and keep 40% of the differences between their lengths. A bond that moves by over 1.2 Å counts as broken.", "known_errors": ["We have no measured energy for this sort of ending.", "The crystals' ionisation energies in HSE06, one-shot or self-consistent, against 9 from photoemission on oxides and GaN: 7% off on average (our mark is 10%), and 3 are too large in size; the changes between them are 71% off (mark 50%), and 24 of 27 go the right way. This missed our marks.", "A search with twice the effort, from another seed, found a lower form, by over 0.02 J/m², in 3 of 34 films with an ending or moved ions that keep their phase. The largest gain was 0.09 J/m², or 8% of their mean surface energy.", "The records give the forms so found, but a film with no such start may have missed as much.", "In PBEsol, Quantum ESPRESSO's energies for each area differ from VASP's by 1.1% on average, in 82 of our bare films.", "On average over the 319 of our bare ZrO2 films that had both, one-shot HSE06 differs from self-consistent HSE06 by 0.2% in the energy for each area, +0.05 eV (+0.6%) in the ionisation energy and +0.12 eV (+2.4%) in the gap."], "doubts": ["Some of these results are doubtful; see the notes after them."], "thickness_at_the_crystal's_density_nm": 1.53, "r²SCAN+rVV10_phase": "Of the 48 bonds that its middle has as cut, it has broken 0, and it has made 0 new. As vectors they lie 0.00 Å from the crystal's, and have 99% of the differences between their lengths. The coordination there is 6.7. So it keeps its phase. It is only metastable, as another film that was found lies 0.20 eV a cell (16 meV per cation) lower in r²SCAN+rVV10, at the same lattice. Of the 48 bonds that that one's middle has as cut, it has broken 6, and it has made 0 new. As vectors they lie 0.71 Å from the crystal's, and have -35% of the differences between their lengths. The coordination there is 6.6. So it has left its phase, as it was cut. Of the compound's crystals that we calculated, each turned and strained to fit, the nearest to its middle is monoclinic (P2₁/c), with the atoms a root-mean-square 0.21 Å off, and the next is non-polar orthorhombic (Pbcn), at 0.28 Å. That is no close fit.", "energies": {"about": "The film's energy over that of its crystal and the gases, for the area of its two faces, so it's their mean. The cell takes up 2 O2, as free molecules at 0 K.", "surface_energy_J_per_m2": {"r²SCAN+rVV10": 1.946, "r²SCAN": 1.858, "PBEsol": 1.652, "LDA": 1.52, "one-shot HSE06": 2.001, "HSE06": 1.983, "spread_as_percent_of_the_main_value": 25}, "the_compound's_usual_phase": "monoclinic (P2₁/c)", "the_film's_energy_over_that_phase's_crystal_and_the_gases_meV_per_cation": {"r²SCAN+rVV10": 596.4, "r²SCAN": 591.0, "PBEsol": 533.2, "LDA": 473.0, "one-shot HSE06": 647.3, "HSE06": 641.1}, "its_own_crystal's_part_of_that_meV_per_cation": {"r²SCAN+rVV10": 60.9, "r²SCAN": 79.8, "PBEsol": 78.7, "LDA": 54.7, "one-shot HSE06": 96.6, "HSE06": 95.3}, "coverage": "7.56 × (O added as a peroxide) per nm²", "energy_of_the_change_from_the_bare_film_eV": {"for": "each (O added as a peroxide)", "r²SCAN+rVV10": -0.158, "r²SCAN": -0.014, "PBEsol": -0.143, "LDA": -0.522, "one-shot HSE06": 0.178, "HSE06": 0.164, "methods_agree_on_the_sign": "no"}}, "r²SCAN+rVV10_stress": {"about": "The film's stress beyond its crystal's, as the mean of its two faces. It's positive where a face would shrink, and x is along the cell's first axis.", "surface_stress_N_per_m": {"xx": 7.46, "yy": 7.87, "xy": 0.01}}, "levels_eV": {"the_top's_vacuum_over_the_bottom's": {"r²SCAN+rVV10": 0.01, "r²SCAN": 0.01, "PBEsol": 0.01, "LDA": 0.01, "HSE06": 0.01}, "about_the_edges": "Against the vacuum beside each face. The film's own edges are its last filled and first empty levels, wherever in the film they lie. The crystal's edges are those of the bulk, placed by the mean potential at the middle layers' cations, so they leave out surface states and confinement.", "the_film's_own_edges": {"r²SCAN+rVV10": {"top": {"ionisation_energy": 7.07, "electron_affinity": 3.86}, "bottom": {"ionisation_energy": 7.06, "electron_affinity": 3.85}, "gap": 3.21}, "one-shot HSE06": {"top": {"ionisation_energy": 7.96, "electron_affinity": 3.28}, "bottom": {"ionisation_energy": 7.95, "electron_affinity": 3.27}, "gap": 4.68}, "HSE06": {"top": {"ionisation_energy": 7.94, "electron_affinity": 3.41}, "bottom": {"ionisation_energy": 7.93, "electron_affinity": 3.4}, "gap": 4.53}}, "the_crystal's_edges": {"r²SCAN+rVV10": {"top": {"ionisation_energy": 8.44, "electron_affinity": 3.86}, "bottom": {"ionisation_energy": 8.43, "electron_affinity": 3.85}, "gap": 4.58}, "one-shot HSE06": {"top": {"ionisation_energy": 9.16, "electron_affinity": 3.37}, "bottom": {"ionisation_energy": 9.15, "electron_affinity": 3.36}, "gap": 5.79}, "HSE06": {"top": {"ionisation_energy": 9.2, "electron_affinity": 3.5}, "bottom": {"ionisation_energy": 9.19, "electron_affinity": 3.49}, "gap": 5.7}}, "change_in_the_crystal's_ionisation_energy_from_the_bare_film_as_the_faces'_mean": {"r²SCAN+rVV10": 0.34, "one-shot HSE06": 0.34, "HSE06": 0.35, "methods_agree_on_the_sign": "yes"}, "a_triplet's_energy_over_this_state_in_r²SCAN+rVV10": "about 3.2. "}, "r²SCAN+rVV10_structure": {"about": "Coordinations are Hoppe's effective ones, with their weighted bond lengths. An anion's charge is Bader's, with its hydrogens'. A face's anions are those down to 1.2 Å under its outer layer of cations.", "space_group_within_0.05_A": "Pcca", "its_cut_leaves_two_like_faces": true, "the_crystal": {"coordination": 6.7, "bond_A": 2.156, "bader_charge_e": 2.69, "anions": ["8 O on 4 cations at 2.23 Å, -1.34 e"]}, "layers_of_cations_from_the_top": {"coordination": [7.4, 6.6, 6.7, 6.7, 6.6, 7.4], "bond_A": [2.242, 2.152, 2.159, 2.159, 2.152, 2.242], "bader_charge_e": [2.66, 2.68, 2.69, 2.69, 2.68, 2.66]}, "spacings_between_them_A": [2.527, 2.543, 2.543, 2.543, 2.527], "their_changes_from_the_crystal's_percent": [-0.6, 0.0, 0.0, 0.0, -0.6], "each_face's_anions_and_any_foreign_ones_inside": {"top": ["4 O of a peroxide on 2 cations at 2.32 Å, -0.69 e"], "bottom": ["4 O of a peroxide on 2 cations at 2.32 Å, -0.69 e"]}, "cell_A": [[5.084, 0.0, 0.0], [0.0, 5.204, 0.0], [0.0, 0.0, 28.6]], "fractional_positions": {"O": "0.6015 0.8956 0.7552; 0.1016 0.6005 0.7552; 0.4007 0.1005 0.7552; 0.9008 0.3955 0.7552; 0.7581 0.7023 0.6779; 0.2442 0.2942 0.6779; 0.2580 0.7942 0.6779; 0.7442 0.2023 0.6779; 0.7499 0.7985 0.5889; 0.2521 0.1978 0.5888; 0.2498 0.6978 0.5888; 0.7522 0.2985 0.5888; 0.7510 0.6978 0.5000; 0.2510 0.7987 0.5000; 0.2510 0.2987 0.5000; 0.7510 0.1978 0.5000; 0.7522 0.7989 0.4112; 0.2498 0.1981 0.4112; 0.2521 0.6981 0.4112; 0.7499 0.2988 0.4111; 0.7443 0.7030 0.3221; 0.2580 0.2950 0.3221; 0.2443 0.7951 0.3221; 0.7580 0.2030 0.3221; 0.9009 0.8963 0.2448; 0.6016 0.3964 0.2448; 0.4007 0.6013 0.2448; 0.1017 0.1013 0.2448", "Zr": "0.5011 0.4982 0.7217; 0.0011 0.9982 0.7217; 0.5010 0.9983 0.6334; 0.0010 0.4982 0.6334; 0.0009 0.9983 0.5445; 0.5010 0.4983 0.5445; 0.5008 0.9985 0.4556; 0.0010 0.4985 0.4555; 0.0008 0.9988 0.3666; 0.5012 0.4989 0.3666; 0.0012 0.4991 0.2783; 0.5011 0.9991 0.2783"}}, "notes_on_the_results": {"doubts": ["The bare film that its change counts from is only metastable, 0.54 J/m² over one that has left the phase, in r²SCAN+rVV10.", "No barrier towards the lower film was calculated, so this one may only rest on a shoulder on the way there."]}, "run_times": ["a crystal's r²SCAN+rVV10 relaxation in VASP, with steps from PET-MAD, 10 runs (12 to 24 atoms): 274 to 1,537 s each on 16 vCPUs (AMD EPYC, Intel Xeon).", "a search of the faces with the learned potential PET-MAD, 5 runs (36 to 40 atoms): 166 to 454 s each on 16 vCPUs (AMD EPYC, Intel Xeon).", "a film's r²SCAN+rVV10 relaxation in VASP, with steps from PET-MAD, 5 runs (36 to 40 atoms): 524 to 1,263 s each on 16 vCPUs (AMD EPYC, Intel Xeon).", "relaxations with the learned potential PET-MAD, 6 runs (36 to 40 atoms): 39 to 82 s each on 8 vCPUs (AMD EPYC, Intel Xeon).", "a film's single points in VASP, in r²SCAN+rVV10, r²SCAN, PBEsol and the LDA, with Bader's charges by critic2, 2 runs (36 to 40 atoms): 605 to 686 s each on 16 vCPUs (AMD EPYC, Intel Xeon).", "a film's r²SCAN+rVV10 single point in VASP, as a triplet (40 atoms): 2,149 s on 16 vCPUs (AMD EPYC).", "a film's one-shot HSE06 single point in VASP, after one in r²SCAN+rVV10, 2 runs (36 to 40 atoms): 319 to 511 s each on 16 vCPUs (AMD EPYC).", "a film's HSE06 single point in VASP, after one in r²SCAN+rVV10, 2 runs (36 to 40 atoms): 2,335 to 2,732 s each on 32 vCPUs (AMD EPYC, Intel Xeon).", "a crystal's single points in VASP, in r²SCAN+rVV10, r²SCAN, PBEsol and the LDA, with Bader's charges by critic2 (12 atoms): 221 s on 8 vCPUs (AMD EPYC).", "a crystal's one-shot HSE06 single point in VASP, after one in r²SCAN+rVV10, 3 runs (12 atoms): 158 to 197 s each on 8 vCPUs (AMD EPYC).", "a crystal's HSE06 single point in VASP, after one in r²SCAN+rVV10 (12 atoms): 736 s on 16 vCPUs (AMD EPYC).", "a crystal's single points in VASP, in r²SCAN+rVV10, r²SCAN, PBEsol and the LDA, with Bader's charges by critic2, 2 runs (12 atoms): 155 to 179 s each on 16 vCPUs (AMD EPYC).", "a crystal's HSE06 single point in VASP, after one in r²SCAN+rVV10, 2 runs (12 atoms): 952 to 1,148 s each on 32 vCPUs (AMD EPYC).", "a molecule's r²SCAN+rVV10 relaxation in VASP, with steps from PET-MAD, and its single points in the other functionals (2 atoms): 832 s on 16 vCPUs (AMD EPYC).", "a crystal's r²SCAN+rVV10 relaxation in VASP, with steps from PET-MAD, 2 runs (12 atoms): 330 to 446 s each on 8 vCPUs (Intel Xeon)."]}